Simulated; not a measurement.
{"formula": "Mg2Si", "space_group": "Fm-3m", "property": "the gap and the moments in a hybrid functional", "method": {"name": "a hybrid functional, starting from the crystal as relaxed in r²SCAN", "program": "dft", "settings": {"hybrid": "PBE0"}, "run_in": "PBE0", "as_run": ["The DFT code calculated the crystal as relaxed in r²SCAN, with no atom moved, in PBE0, which has 25% exact exchange at every range, with the rest of exchange and correlation from PBE."], "in_general": "Bands and any moments are made self-consistent in the hybrid from the ground state's magnetic order, with atoms held and without spin–orbit coupling. The less a crystal screens, the more exact exchange it needs. In our tests against 125 nonmagnetic solids' measured gaps, HSE06 was mostly nearer where PBE0 gave under 5 eV, which averaged 0.5 too wide. PBE0 was nearer above. Beyond 6.5 eV both fell short. The DFT code gives the levels and the moments, and our own scripts find the band edges among them."}, "notes": ["The DFT code calculated the crystal as relaxed in r²SCAN, with no atom moved, in PBE0, which has 25% exact exchange at every range, with the rest of exchange and correlation from PBE."], "values": {"band_gap_by_PBE0_in_eV": 1.17}, "structure": {"cell": {"a": 6.338}, "sites": [["Mg", "8c", 0.25, 0.25, 0.25], ["Si", "4a", 0, 0, 0]], "relaxed_in": "r²SCAN", "starting_structure": "a measured one from the Crystallography Open Database"}, "notes_on_the_results": {"notes": ["Band gap (PBE0): 1.17 eV, indirect, from Γ to X. The least direct gap is 3.16 eV, at Γ. r²SCAN's own gap is 0.44 eV, and its least direct gap is 2.48 eV."]}, "run_times": {"this_calculation": ["PBE0 single point (3 atoms, 6×6×6 k-mesh): 4 s on 16 vCPUs (Intel Xeon).", "PBE0 single point with band energies (3 atoms, 6×6×6 k-mesh, bands at 1 k-point): 4 s on 16 vCPUs (Intel Xeon).", "Together these used 2.1 vCPU-minutes."]}}